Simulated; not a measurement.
{"formula": "PtCuZn", "space_group": "Imm2", "property": "relaxed structure and formation energy", "method": {"name": "r²SCAN", "program": "our DFT code", "known_error": "On alloys and other crystals with few anions or none in our tests, it missed measured formation enthalpies by 0.05 eV per atom and volumes by 1.5% on average. Its competing phases and elements may have used any of our builds. Put on one zero, their energies agreed within 0.13 meV per atom in nine of ten, but about one magnetic run in fifty ended in another state."}, "notes": ["A learned potential took the relaxation's first steps, and DFT finished it. No distortion of lower symmetry was looked for, except any that an order of spins or orbitals brings, so the crystal may be unstable against one.", "The values with spin–orbit coupling rest on a further run, with no atom moved. All the others leave it out. In our tests on six compounds, our DFT code and VASP differed by 0.01 eV per atom on average in the coupling's effect on the formation energy.", "The hull is built from a list of measured and predicted phases of these elements, in the same method. Most of those were relaxed by a learned potential and then loosely by DFT, which in a few left the potential's cell as it was.", "In our tests the cohesive energies of 22 transition metals missed by 0.4 eV per atom on average, and a compound carries its elements' errors in proportion.", "The states at the Fermi level are averaged over about 0.1 eV.", "The formation energy is relative to fcc Pt, fcc Cu and hcp Zn.", "Our list of phases has no other structure of this formula, so none was compared."], "values": {"formation_energy_eV_per_atom": -0.364, "energy_above_hull_meV_per_atom": 68, "cohesive_energy_eV_per_atom": 4.05, "band_gap_eV": 0.0, "states_at_fermi_level_per_eV_per_atom": 0.29, "unenhanced_sommerfeld_coefficient_mJ_per_K2_per_mol_of_atoms": 0.68, "density_g_per_cm3": 13.33, "volume_Å3_per_atom": 13.46, "magnetic_order": "none", "formation_energy_with_spin_orbit_eV_per_atom": -0.345, "band_gap_with_spin_orbit_eV": 0.0, "states_at_fermi_level_with_spin_orbit_per_eV_per_atom": 0.29, "dimensions_of_bonding": 3, "is_polar": true, "nearest_neighbours_Å": {"Pt–Cu": 2.64, "Cu–Zn": 2.65}, "neighbours": {"Pt": "5 Cu (1 at 2.64 and 4 at 2.66 Å), 5 Zn at 2.65 Å and 2 Pt at 2.78 Å [cuboctahedron]", "Cu": "5 Pt (1 at 2.64 and 4 at 2.66 Å), 5 Zn (4 at 2.65 and 1 at 2.66 Å) and 2 Cu at 2.78 Å [cuboctahedron]", "Zn": "5 Cu (4 at 2.65 and 1 at 2.66 Å), 5 Pt at 2.65 Å and 2 Zn at 2.78 Å [cuboctahedron]"}, "lowest_mixture_of_other_formulas": [{"formula": "PtCu2Zn", "space_group": "P4/mmm", "share_of_atoms": 0.667, "formation_energy_eV_per_atom": -0.333, "structure_is_by_analogy": true}, {"formula": "PtZn", "space_group": "P4/mmm", "share_of_atoms": 0.333, "formation_energy_eV_per_atom": -0.632, "structure_is_from": "the Materials Project"}], "energy_above_that_mixture_meV_per_atom": 68}, "structure": {"cell": {"a": 2.779, "b": 3.655, "c": 7.95}, "sites": [["Pt", "2a", 0, 0, 0], ["Cu", "2a", 0, 0, 0.3317], ["Zn", "2a", 0, 0, 0.6664]], "relaxed_in": "r²SCAN", "before_relaxation": {"source": "a calculated one from the Alexandria database", "space_group": "Imm2", "cell": {"a": 2.807, "b": 3.691, "c": 8.078}, "sites": [["Pt", "2a", 0, 0, 0], ["Cu", "2a", 0, 0, 0.3317], ["Zn", "2a", 0, 0, 0.6666]]}}, "notes_on_the_results": {"notes": ["No lower state came from starting with parallel spins."]}, "run_times": {"relaxation_and_ground_state": ["The learned potential PET-MAD, first guess at the structure, which DFT may not use (3 atoms): 11 s on 4 vCPUs (Intel Xeon).", "Our DFT code, r²SCAN single point, 4 runs (3 atoms): from 8 s (240 k-points, spin-polarised) to 14 s (960 k-points, spin-polarised, light settings) on 4 vCPUs (AMD EPYC), summing to 45 s.", "Our DFT code, r²SCAN relaxation (3 atoms, 1,024 k-points, 8 steps): 19 s on 4 vCPUs (AMD EPYC).", "Our DFT code, r²SCAN relaxation (3 atoms, 5,184 k-points, 6 steps): 21 s on 16 vCPUs (AMD EPYC).", "Our DFT code, r²SCAN single point with band energies (3 atoms, 1,125 k-points, bands at 813 k-points): 20 s on 4 vCPUs (AMD EPYC).", "Our DFT code, r²SCAN single point with density of states (3 atoms, 3,969 k-points): 37 s on 4 vCPUs (AMD EPYC).", "Our DFT code, r²SCAN+SOC single point with density of states (3 atoms, 3,969 k-points): 37 s on 16 vCPUs (AMD EPYC).", "Together these used 24 vCPU-minutes."]}}